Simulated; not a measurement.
{"formula": "Ni12AlSb3", "space_group": "P4/mmm", "property": "Mössbauer parameters", "of": {"nucleus": "121Sb"}, "method": {"name": "r²SCAN", "program": "dft", "known_error": "In our tests its isomer shifts missed 16 measured ones by 0.5 mm/s on average, and its quadrupole couplings missed 83 measured ones of various elements, three of them Sb's, by 10% in the median."}, "notes": ["The parameters are for atoms at rest. Velocities are for the γ ray of 37.13 keV. The coupling is eQVzz, for the ground level's tabulated quadrupole moment Q of −543 mb (Stone, IAEA, INDC(NDS)-0833, 2021). A site's number counts its element's sites in the structure's order.", "The isomer shift is against InSb, from the density at the nucleus by a straight line that is fitted to the measured shifts of 16 sites. In our tests that line put InSb itself at +0.47 mm/s, and not at zero. How well it ranks similar crystals hasn't been tested.", "Spin–orbit coupling is left out, which can move the gradients at and beside Sb. In our tests it moved some heavy elements' by next to nothing, and Bi's in Bi₂Se₃ by over half."], "caution": "Some of these results are doubtful; see the notes after them.", "structure": {"cell": {"a": 3.661, "c": 14.506}, "sites": [["Ni", "1a", 0, 0, 0], ["Ni", "1b", 0, 0, 0.5], ["Ni", "2g", 0, 0, 0.2471], ["Ni", "4i", 0, 0.5, 0.117], ["Ni", "4i", 0, 0.5, 0.3724], ["Al", "1c", 0.5, 0.5, 0], ["Sb", "1d", 0.5, 0.5, 0.5], ["Sb", "2h", 0.5, 0.5, 0.242]], "relaxed_in": "r²SCAN", "starting_structure": "a calculated one from the Alexandria database"}, "values": {"sites": {"Sb1": {"isomer_shift_mm_per_s": 3.03, "quadrupole_coupling_mm_per_s": -0.25, "Vzz_1e21_V_per_m2": 0.57, "asymmetry": 0, "Vzz_axis": "along c"}, "Sb2": {"isomer_shift_mm_per_s": 2.94, "quadrupole_coupling_mm_per_s": -1.07, "Vzz_1e21_V_per_m2": 2.43, "asymmetry": 0, "Vzz_axis": "along c"}}, "mean_isomer_shift_mm_per_s": 2.97}, "ground_state": {"method": "r²SCAN", "program": "dft", "energy_above_hull_meV_per_atom": 24, "magnetic_order": "none"}, "notes_on_the_results": {"notes": ["At Sb1, a coarser mesh of k-points changes the quadrupole coupling by 0.02 mm/s.", "By Löwdin's projections, Sb1's valence shell holds 1.61 s and 3.59 p electrons, of which the p orbital along the axis of Vzz holds 1.20 electrons, and the two across it 1.20 each on average; Sb2's valence shell holds 1.61 s and 3.57 p electrons, of which the p orbital along the axis of Vzz holds 1.17 electrons, and the two across it 1.20 each on average. These counts move charge from anions to cations, so they compare only between sites with like neighbours, and to about 0.03 electron. In our tests an imbalance of under 0.2 electron followed the gradient poorly. In a few test crystals an s electron was worth about −19 mm/s of shift, and a p electron +1."]}, "run_times": {"this_property": ["r²SCAN single point with electric field gradients (16 atoms, 972 k-points): 33 s on 16 vCPUs (AMD EPYC).", "r²SCAN single point with electric field gradients (16 atoms, 484 k-points): 59 s on 4 vCPUs (AMD EPYC).", "r²SCAN single point (16 atoms, 1,176 k-points): 40 s on 16 vCPUs (AMD EPYC).", "Together these used 23 vCPU-minutes."]}}